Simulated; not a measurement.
{"formula": "BaAg2HfSe4", "space_group": "I222", "property": "dielectric response", "method": {"name": "r²SCAN perturbation theory for the field, and r²SCAN+rVV10 finite displacements for the vibrations, at 0 K", "program": "dft", "known_error": "In our tests against measurements, in r²SCAN, electronic permittivities over 5, in transition metals' compounds, were typically 16% too high (12 crystals), and static ones under 20 in those compounds were 13% off (10, mostly measured at room temperature)."}, "notes": ["In our tests on crystals that have gaps under 1.5 eV and no Pb or Bi, the electronic permittivity was up to 40% off.", "The indices and the reflectance, at normal incidence, hold well below the gap and above the vibrations, and the polarisability is by Clausius and Mossotti's relation. A single permittivity is a mean over directions, and the single index and the reflectance follow from the mean electronic permittivity. The principal indices are listed lowest first, and the birefringence is their spread.", "Tensors have x along a and y in the plane of a and b, and a Born tensor is that of the atom at its site's listed position, with a row for each direction of the field.", "The listed frequencies are harmonic, at Γ and transverse, with each degenerate set given once. Stability away from Γ wasn't calculated.", "The static permittivity is for a cell that keeps its shape, so it leaves out any part from a piezoelectric strain.", "The values leave out spin–orbit coupling.", "The remaining notes are on the crystal's structure and ground state.", "r²SCAN+rVV10 puts Cu's and Ag's filled d levels too high, so such a compound's gap is typically 0.6 to 1.1 eV too narrow, and can close."], "caution": "Some of these results are doubtful; see the notes after them.", "values": {"static_permittivity": 13.0, "electronic_permittivity": 6.83, "ionic_permittivity": 6.21, "refractive_index": 2.61, "principal_refractive_indices": [2.55, 2.624, 2.663], "birefringence": 0.114, "reflectance_below_the_gap": 0.199, "electronic_polarisability_Å3_per_formula_unit": 34.9, "static_permittivity_tensor": [[11.9, 0, 0], [0, 15.1, 0], [0, 0, 12.2]], "electronic_permittivity_tensor": [[7.09, 0, 0], [0, 6.88, 0], [0, 0, 6.5]], "born_charges_e": [{"site": "Ag", "mean": 1.02, "tensor": [[1.19, 0, 0], [-0.09, 1.21, 0], [0, 0, 0.64]]}, {"site": "Ba", "mean": 2.78, "tensor": [[2.3, 0, 0], [0, 2.95, 0], [0, 0, 3.08]]}, {"site": "Hf", "mean": 3.27, "tensor": [[3.43, 0, 0], [0, 2.79, 0], [0, 0, 3.59]]}, {"site": "Se", "mean": -2.02, "tensor": [[-2.03, 0.84, 0.44], [0.62, -2.04, -0.63], [0.37, -0.62, -1.99]]}], "infrared_active_frequencies_cm-1": [31, 33, 44, 45, 54, 73, 81, 90, 96, 102, 116, 158, 199, 202, 231, 232, 235], "permittivity_that_each_adds": [0.04, 0.58, 0.94, 0.65, 0.98, 0.0, 0.0, 0.49, 0.4, 0.43, 0.53, 0.02, 0.21, 0.09, 0.28, 0.29, 0.29], "other_optical_frequencies_cm-1": [93, 97, 139, 216], "highest_polar_longitudinal_frequency_cm-1": 251}, "structure": {"cell": {"a": 6.865, "b": 7.573, "c": 8.509}, "sites": [["Ag", "4i", 0, 0, 0.333], ["Ba", "2b", 0.5, 0, 0], ["Hf", "2d", 0, 0.5, 0], ["Se", "8k", 0.1996, 0.2998, 0.8271]], "relaxed_in": "r²SCAN+rVV10", "starting_structure": "a calculated one from the Alexandria database"}, "ground_state": {"method": "r²SCAN+rVV10", "program": "dft", "energy_above_hull_meV_per_atom": 91, "magnetic_order": "none"}, "notes_on_the_results": {"notes": ["The least direct gap is only 1.35 eV in r²SCAN+rVV10, whose gaps are usually too narrow, so the electronic permittivity and the figures that grow with it may be too large. In our tests r²SCAN's ε∞ was 7% above measurement in GaAs, but 29% in Cu₂O, whose band edge has d states.", "Of the 6.21 that the ions add to the mean permittivity, 0.98 comes from the vibration at 54 cm⁻¹ (kinetic energy 45% Ba and 38% Se), 0.94 from that at 44 cm⁻¹ (81% Ag) and 0.65 from that at 45 cm⁻¹ (37% Ag, 27% Se, 25% Ba and 10% Hf). The lowest vibration that adds 0.1 or more is at 33 cm⁻¹ (74% Ag and 13% Se), and adds 0.58. The polar vibrations' mean frequency, weighted by what each adds and taken over inverse squares, is 57 cm⁻¹.", "The lowest optical vibration's kinetic energy is 57% Ag, 24% Ba and 17% Se, and the highest one's 62% Se and 38% Hf."]}, "run_times": {"this_property": ["r²SCAN+rVV10 finite-difference Γ-point phonons with their ground state (8 atoms, 108 k-points): 50 s on 16 vCPUs (AMD EPYC).", "r²SCAN DFPT permittivity and Born charges with their ground state (8 atoms, 108 k-points, further k-points of its own for the field's response): 54 s on 16 vCPUs (AMD EPYC).", "Together these used 28 vCPU-minutes."]}}